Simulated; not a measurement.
{"formula": "AgPuO4", "space_group": "Cmmm", "property": "band gap", "method": {"name": "HSE06, without phonons or spin–orbit coupling", "program": "The DFT code, with its own PAW data", "known_error": "We have no test on such magnets, and in our tests on four magnetic dioxides of actinides HSE06 missed the measured gap by 0.3 eV on average."}, "notes": ["HSE06 with spin–orbit coupling isn't set up here for magnets.", "Spin–orbit coupling, which is left out, splits a partly filled f shell, and may change this gap markedly.", "The remaining notes are on the crystal's structure and ground state.", "A partly filled 5f shell has several states in r²SCAN, and a calculation can end in one that is up to 0.1 eV per atom above the lowest, with another gap and another ranking of the magnetic orders.", "r²SCAN puts the filled 5f levels of plutonium too high and the empty ones too low, which can close a gap.", "Without a U, r²SCAN can turn an insulating oxide or halide with moments into a metal.", "r²SCAN can give a metal moments that are too large, or that the real one lacks, and can choose the wrong order."], "caution": "The crystal's structure or ground state is in some doubt; see the notes after the results.", "values": {"band_gap_eV": 0.71, "gap_type": null, "least_direct_gap_eV": null, "band_gap_with_spin_orbit_eV": null}, "structure": {"cell": {"a": 6.805, "b": 7.14, "c": 3.482}, "sites": [["Ag", "2a", 0, 0, 0], ["Pu", "2c", 0.5, 0, 0.5], ["O", "4g", 0.3118, 0, 0], ["O", "4j", 0, 0.2447, 0.5]], "relaxed_in": "r²SCAN", "starting_structure": "a calculated one from the Alexandria database"}, "ground_state": {"method": "r²SCAN", "program": "dft", "energy_above_hull_meV_per_atom": 50, "band_gap_eV": 0.0, "band_gap_with_spin_orbit_eV": 0.0, "magnetic_order": "antiferromagnetic"}, "notes_on_the_results": {"notes": ["The band edges were sought over the whole zone, but the least direct gap wasn't.", "HSE06's state is the lowest that the DFT code found in a search among other orbitals, spin states and valences, in the ground state's cell and magnetic order.", "It lies 2.5 meV per atom below the state that HSE06 reaches without a search, which over the whole zone has no gap, or one under 0.05 eV.", "Its electrons have less symmetry than the structure, which wasn't relaxed in that state.", "A distortion would probably widen the gap.", "The search can miss a lower state, and doesn't try orders of the charges or orbitals that need a larger cell.", "The gap is from a k-mesh of 96 points, and changes by under 1% on one of 264.", "The structure was relaxed as a metal's, since r²SCAN leaves it no gap.", "The remaining notes are on the crystal's structure and ground state.", "The crystal's relaxation began in space group C2/m with 6 atoms in the primitive cell, and ended within 0.03 Å of the higher symmetry of space group Cmmm.", "The ground state's moments on plutonium are the spins alone, without the orbital moments that spin–orbit coupling brings. The real moments on plutonium, and their order, may be quite different, or they may vanish.", "Spin–orbit coupling takes the ground state's density of states at the Fermi level from 0.10 to 0.12 per eV per atom."]}, "run_times": {"this_property": ["HSE06 single point (12 atoms, 96 k-points, spin-polarised): 2.1 min on 16 vCPUs (Intel Xeon).", "HSE06 search for a lower state of the electrons (12 atoms, 96 k-points, spin-polarised): 28 min on 16 vCPUs (Intel Xeon).", "HSE06 single point with a search for the band edges (12 atoms, 96 k-points, spin-polarised): 66 s on 16 vCPUs (Intel Xeon).", "HSE06 single point with a search for the band edges, on a denser k-mesh (12 atoms, 264 k-points, spin-polarised): 4.7 min on 16 vCPUs (Intel Xeon).", "HSE06 single point, repeated for the band edges of the state without a search (12 atoms, 96 k-points, spin-polarised): 58 s on 16 vCPUs (Intel Xeon).", "HSE06 single point for the band edges of the state without a search (12 atoms, 96 k-points, spin-polarised): 1.7 min on 16 vCPUs (Intel Xeon).", "Together these used 10 vCPU-hours."]}}